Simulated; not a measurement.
{"property": "hyperfine couplings of a paramagnetic defect, as ESR and ENDOR would see them", "host": "monoclinic HfO₂", "formula": "HfO2", "defect": "Se on a site of O", "symbol": "Se_O", "charge": 1, "spin_S": "1/2", "lies_on": "site 2 of O's 2 kinds (3 Hf at a mean 2.08 Å in the crystal)", "method": "Every coupling is calculated by DFT, and not measured, in the plane-wave PAW program VASP 6.6.1 (a patched build), with the tensors as in Szász, Hornos, Marsman and Gali (Phys. Rev. B 88, 075202). Each is under its method's name: the screened hybrid HSE06; DD-PBE0, an unscreened hybrid with a share of 1/ε∞ = 0.22 of exact exchange (with ε∞ from r²SCAN in our DFT code); the meta-GGA r²SCAN; or the GGA PBEsol. With less exact exchange a trapped carrier tends to spread further. The cell has 144 sites, on r²SCAN's lattice from our DFT code, with the Γ point alone, a cutoff of 400 eV and the PAW files Hf_sv, O and Se_GW. The starting structure and the spin came from an earlier search over sites, shapes and spins, in r²SCAN and HSE06 in our DFT code. HSE06 relaxed it at that spin, aiming at forces under 0.05 eV/Å. Each method was then made self-consistent at that one structure and spin, from HSE06's orbitals. The contact term includes VASP's perturbative term for the core's polarisation at O, which VASP finds with a GGA's potential in every method. It leaves out the frozen core's polarisation at Hf and Se. No quadrupole coupling is given for Hf, as the field gradient there depends too much on the PAW file or on spin–orbit coupling. The calculation is scalar-relativistic, with no spin–orbit coupling, and so has no g shift and no orbital term. It has no vibrations either. Nuclear spins, moments and abundances are from EasySpin's table, after Stone (IAEA INDC(NDS)-0658 and 0650).", "lab_check": "For nuclei other than transition-metal guests' own, the method passed its check against 73 measured couplings of 45 centres: HSE06's median error in a coupling's size was 7%, with 65 within 30%. DD-PBE0's was 7%, r²SCAN's 10% and PBEsol's 19%. HSE06's median error in 16 measured quadrupole couplings' sizes was 8%, and 58 of 71 centres had the point group of their source's model. Signs weren't checked, and many of the measured values were read from abstracts or from others' tables. Another 8 measured centres have no finished calculation.", "known_error": "In tests in HSE06 on a few centres, the largest coupling of the atom with the most spin changed by up to 7% in a cell twice as large (5 centres, in SiC, AlN, Si₃N₄ and HfO₂), by up to 3% with a higher cutoff and finer grids (9 centres), and by under 1% when relaxed further (10). In the first two of those tests, weaker couplings changed by up to 11% and 6%. All of those were at the Γ point. For five more centres in smaller cells of InGaZnO₄, In₂O₃ and ZnO, three of them at a mean-value point, the higher cutoff and finer grids changed none by over 4%. In narrower gaps the spin reaches further, and the errors are larger: for Se⁺ in Si, in PBEsol, 512 sites on a mesh changed the nearest Si's coupling by about 20%, and a weaker one by over a factor of two. Each PAW file was tested on a few small radicals or free ions, against all-electron X2C in PySCF in the same functional, with the coupling's operator by our own code. Each isotope below has VASP's error in a for the worst test with s-like spin, and for the worst with pure p or d spin, whose a comes from polarisation alone, where there was such a test. Those errors are percentages of the all-electron HSE06 value, and a positive one lies on the side away from zero. With p or d spin, much of r²SCAN's and PBEsol's difference from HSE06 in a is this error in the core's treatment, so b and the atoms' spins compare the functionals more fairly. The field gradients weren't tested in that way. Quadrupole couplings of B, Zn, Ga, Ge and In may be somewhat off. Searching 47 defects again, with three times the random moves, found a state that was over 0.1 eV lower at 5 of their 154 stable charges (3%), all in oxides.", "definitions": "Couplings are for H = S·A·I, with the state's whole spin S, and include the sign of the isotope's magnetic moment. The isotropic part a is the contact term. The axial part b is half of the dipolar principal value of largest size, so an axial tensor has a + 2b along its axis and a − b across it. At g = 2, 28.0 MHz splits a line by 1 mT. Vzz is the electric field gradient's principal value of largest size, and η is |Vxx − Vyy|/|Vzz|. In the methods other than HSE06, b and Vzz are from the principal values whose axes lie nearest to HSE06's. An atom's spin is the net spin, in electrons, of all the space that is nearer to it than to any other atom, so a vacancy's is shared among its neighbours. The parts by angular momentum are those within its PAW sphere, which misses much of a diffuse orbital and can take in some of a neighbour's. Places are in Å from the defect's middle. They and the axes are in the Cartesian frame of the primitive cell below. A small v is a vacancy.", "notes": ["In the search this charge was never the lowest, at any Fermi level in the gap, so it would be seen only out of equilibrium, as after light or irradiation.", "A list of an atom's neighbours stops at twelve, so more can lie within its range of lengths."], "structure_in_HSE06": {"in_words": "One Se lies between the sites, with 8 O at 2.44 to 2.99 Å and 4 Hf at 2.49 to 2.91 Å. A 3-fold site of O is empty, 1.04 Å from the Se.", "atoms_as_element_x_y_z_spin": ["Se -0.12 0.24 0.45 0.54", "Hf -0.64 0.46 -2.41 0.03", "Hf -1.25 -2.01 0.33 0.03", "Hf 2.18 0.95 -0.18 0.00", "O -0.43 -1.31 2.31 0.21", "O -2.09 -0.77 -1.37 0.00", "O 1.15 1.43 -2.01 0.03", "O 0.87 2.59 0.43 0.05", "O 0.54 -1.09 -2.98 0.00", "O 0.64 -2.78 0.50 0.01", "Hf -1.49 0.41 2.87 -0.01", "O -1.67 1.96 -1.15 0.07", "O -2.19 1.91 1.48 0.00", "O -2.72 -0.70 1.27 0.00", "O 2.57 -0.61 1.23 0.02", "O 0.25 1.50 3.13 0.00"]}, "spin_on_all_atoms_by_element": {"HSE06": {"Hf": 0.04, "O": 0.42, "Se": 0.54}, "DD-PBE0": {"Hf": 0.04, "O": 0.42, "Se": 0.54}, "r²SCAN": {"Hf": 0.05, "O": 0.44, "Se": 0.52}, "PBEsol": {"Hf": 0.06, "O": 0.46, "Se": 0.48}}, "isotopes": {"⁷⁷Se": {"I": "1/2", "γ/2π_MHz/T": 8.157, "natural_abundance_percent": 7.63, "tests_on_radicals": {"with s-like spin": {"all_electron_a_in_HSE06_MHz": 1098, "VASP's_error_percent": {"HSE06": 2, "r²SCAN": -3, "PBEsol": 5}}, "with pure p spin": {"all_electron_a_in_HSE06_MHz": -26.3, "VASP's_error_percent": {"HSE06": 36, "r²SCAN": 220, "PBEsol": -86}}, "VASP's_error_in_b_in_HSE06_percent": 2}}, "¹⁷O": {"I": "5/2", "γ/2π_MHz/T": -5.774, "Q_barn": -0.0256, "natural_abundance_percent": 0.038, "tests_on_radicals": {"with s-like spin": {"all_electron_a_in_HSE06_MHz": -275, "VASP's_error_percent": {"HSE06": 3, "r²SCAN": 15, "PBEsol": 6}}, "with pure p spin": {"all_electron_a_in_HSE06_MHz": -58.8, "VASP's_error_percent": {"HSE06": 5, "r²SCAN": 69, "PBEsol": 19}}, "VASP's_error_in_b_in_HSE06_percent": 2}}, "¹⁷⁷Hf": {"I": "7/2", "γ/2π_MHz/T": 1.728, "Q_barn": 3.37, "natural_abundance_percent": 18.6, "tests_on_radicals": {"with pure d spin": "none", "with s-like spin": {"all_electron_a_in_HSE06_MHz": 511, "VASP's_error_percent": {"HSE06": 10, "r²SCAN": 10, "PBEsol": 12}}, "VASP's_error_in_b_in_HSE06_percent": -7}}}, "about_the_shells": "No symmetry was imposed on the runs. The approximate point group has those of the crystal's operations that keep the nearby atoms within 0.07 Å (0.2 Å in a flexible network, if its bonds match), and the main spins and their couplings within 15%, in HSE06 or on a mesh if one was run. Spins and tensors are averaged over it, since the supercell and its k-point often have less symmetry than the defect. Where they split like nuclei by more than that, the group found is too low. A shell is the nuclei of one element that lie about as far from the defect's middle and whose principal values match within about 5% of the largest, by symmetry or by chance. Its values are their mean, and its place, neighbours and axis are those of one of them. Only the defect's own atoms, those with the most spin and the most strongly coupled are given, and none that lies nearly as close to the defect's image in the next cell. The values are for one frozen structure, whose spin can be gathered on fewer atoms than ESR finds. A real centre that hops or tunnels between like distortions shows their average, and one on another of the host's sites may differ.", "approximate_point_group": "C1", "shells": [{"nucleus": "⁷⁷Se", "count": 1, "role": "the defect's own and the one with the most spin in HSE06", "place_Å": "-0.12 0.24 0.45", "neighbours": "2 O at 2.44 to 2.55 Å and 4 Hf at 2.49 to 2.91 Å", "spin_on_each_atom": {"HSE06": 0.541, "DD-PBE0": 0.535, "r²SCAN": 0.515, "PBEsol": 0.477}, "spin_in_its_sphere_in_HSE06": {"s": 0.008, "p": 0.387, "d": 0.005}, "isotropic_a_MHz": {"HSE06": 12.9, "r²SCAN": 54.1}, "axial_b_MHz": {"HSE06": 324, "DD-PBE0": 321, "r²SCAN": 312, "PBEsol": 285}, "principal_values_in_HSE06_MHz": [661, -314, -308], "axis_of_b_in_HSE06": "-0.26 0.77 -0.59"}, {"nucleus": "¹⁷O", "count": 1, "place_Å": "-0.43 -1.31 2.31", "from_the_nearest_atom_with_the_most_spin_Å": 2.44, "neighbours": "3 Hf at 2.05 to 2.25 Å", "spin_on_each_atom": {"HSE06": 0.209, "DD-PBE0": 0.209, "r²SCAN": 0.208, "PBEsol": 0.202}, "spin_in_its_sphere_in_HSE06": {"s": 0.007, "p": 0.18}, "isotropic_a_MHz": {"HSE06": -44.6, "DD-PBE0": -42.7, "r²SCAN": -52.4, "PBEsol": -29.7}, "core's_part_of_a_in_HSE06_MHz": 30.2, "axial_b_MHz": {"HSE06": -35.2, "DD-PBE0": -35.0, "r²SCAN": -34.6, "PBEsol": -31.8}, "principal_values_in_HSE06_MHz": [-115, -9.79, -9.11], "axis_of_b_in_HSE06": "-0.29 -0.60 0.75", "quadrupole_coupling_eQVzz/h_MHz": {"HSE06": -1.85, "DD-PBE0": -1.86, "r²SCAN": -1.87, "PBEsol": -1.81}, "η_in_HSE06": 0.46}, {"nucleus": "¹⁷O", "count": 1, "place_Å": "-1.67 1.96 -1.15", "from_the_nearest_atom_with_the_most_spin_Å": 2.81, "neighbours": "4 Hf at 2.17 to 2.27 Å", "spin_on_each_atom": {"HSE06": 0.065, "DD-PBE0": 0.065, "r²SCAN": 0.067, "PBEsol": 0.069}, "spin_in_its_sphere_in_HSE06": {"s": 0.003, "p": 0.047}, "isotropic_a_MHz": {"HSE06": -26.6, "DD-PBE0": -26.0, "r²SCAN": -29.1, "PBEsol": -21.5}, "core's_part_of_a_in_HSE06_MHz": 7.74, "axial_b_MHz": {"HSE06": -9.5, "DD-PBE0": -9.55, "r²SCAN": -10.0, "PBEsol": -9.8}, "principal_values_in_HSE06_MHz": [-45.6, -17.1, -17.1], "axis_of_b_in_HSE06": "-0.57 0.62 -0.53", "quadrupole_coupling_eQVzz/h_MHz": {"HSE06": -0.61, "DD-PBE0": -0.61, "r²SCAN": -0.6, "PBEsol": -0.62}, "η_in_HSE06": 0.37}, {"nucleus": "¹⁷⁷Hf", "count": 1, "place_Å": "-1.25 -2.01 0.33", "from_the_nearest_atom_with_the_most_spin_Å": 2.52, "neighbours": "6 O at 2.04 to 2.27 Å and 1 Se at 2.52 Å", "spin_on_each_atom": {"HSE06": 0.028, "DD-PBE0": 0.029, "r²SCAN": 0.03, "PBEsol": 0.031}, "spin_in_its_sphere_in_HSE06": {"s": 0.001, "p": 0.002, "d": 0.017}, "isotropic_a_MHz": {"HSE06": 24.9, "DD-PBE0": 25.3, "r²SCAN": 26.0, "PBEsol": 25.1}, "axial_b_MHz": {"HSE06": 4.9, "DD-PBE0": 4.95, "r²SCAN": 4.93, "PBEsol": 5.03}, "principal_values_in_HSE06_MHz": [34.7, 20.2, 19.8], "axis_of_b_in_HSE06": "0.49 0.85 -0.21"}, {"nucleus": "¹⁷O", "count": 1, "place_Å": "0.87 2.59 0.43", "from_the_nearest_atom_with_the_most_spin_Å": 2.55, "neighbours": "3 Hf at 2.08 to 2.19 Å", "spin_on_each_atom": {"HSE06": 0.048, "DD-PBE0": 0.049, "r²SCAN": 0.054, "PBEsol": 0.058}, "spin_in_its_sphere_in_HSE06": {"s": 0.002, "p": 0.039}, "isotropic_a_MHz": {"HSE06": -13.1, "DD-PBE0": -12.7, "r²SCAN": -15.1, "PBEsol": -10.1}, "core's_part_of_a_in_HSE06_MHz": 6.49, "axial_b_MHz": {"HSE06": -7.95, "DD-PBE0": -8.05, "r²SCAN": -8.91, "PBEsol": -8.89}, "principal_values_in_HSE06_MHz": [-29.0, -5.24, -5.03], "axis_of_b_in_HSE06": "0.57 0.81 0.16", "quadrupole_coupling_eQVzz/h_MHz": {"HSE06": -1.4, "DD-PBE0": -1.37, "r²SCAN": -1.23, "PBEsol": -1.14}, "η_in_HSE06": 0.8}, {"nucleus": "¹⁷O", "count": 1, "place_Å": "1.15 1.43 -2.01", "from_the_nearest_atom_with_the_most_spin_Å": 3.02, "neighbours": "3 Hf at 2.08 to 2.16 Å", "spin_on_each_atom": {"HSE06": 0.027, "DD-PBE0": 0.028, "r²SCAN": 0.028, "PBEsol": 0.03}, "spin_in_its_sphere_in_HSE06": {"s": 0.001, "p": 0.019}, "isotropic_a_MHz": {"HSE06": -7.63, "DD-PBE0": -7.44, "r²SCAN": -8.86, "PBEsol": -5.85}, "core's_part_of_a_in_HSE06_MHz": 3.08, "axial_b_MHz": {"HSE06": -3.96, "DD-PBE0": -3.98, "r²SCAN": -4.16, "PBEsol": -4.09}, "principal_values_in_HSE06_MHz": [-15.6, -3.69, -3.64], "axis_of_b_in_HSE06": "-0.36 -0.31 0.88", "quadrupole_coupling_eQVzz/h_MHz": {"HSE06": 1.87, "DD-PBE0": 1.82, "r²SCAN": 1.64, "PBEsol": 1.54}, "η_in_HSE06": 0.31}, {"nucleus": "¹⁷O", "count": 1, "place_Å": "2.57 -0.61 1.23", "from_the_nearest_atom_with_the_most_spin_Å": 2.93, "neighbours": "4 Hf at 2.13 to 2.32 Å", "spin_on_each_atom": {"HSE06": 0.019, "DD-PBE0": 0.019, "r²SCAN": 0.02, "PBEsol": 0.021}, "spin_in_its_sphere_in_HSE06": {"s": 0.001, "p": 0.014}, "isotropic_a_MHz": {"HSE06": -9.62, "DD-PBE0": -9.46, "r²SCAN": -10.3, "PBEsol": -8.28}, "core's_part_of_a_in_HSE06_MHz": 2.2, "axial_b_MHz": {"HSE06": -2.91, "DD-PBE0": -2.92, "r²SCAN": -3.15, "PBEsol": -3.05}, "principal_values_in_HSE06_MHz": [-15.4, -6.78, -6.63], "axis_of_b_in_HSE06": "0.94 -0.24 0.24", "quadrupole_coupling_eQVzz/h_MHz": {"HSE06": -1.03, "DD-PBE0": -1.02, "r²SCAN": -0.99, "PBEsol": -0.94}, "η_in_HSE06": 0.48}, {"nucleus": "¹⁷⁷Hf", "count": 1, "place_Å": "2.18 0.95 -0.18", "from_the_nearest_atom_with_the_most_spin_Å": 2.49, "neighbours": "6 O at 2.04 to 2.19 Å and 1 Se at 2.49 Å", "spin_on_each_atom": {"HSE06": -0.004, "DD-PBE0": -0.004, "r²SCAN": -0.005, "PBEsol": 0.0}, "spin_in_its_sphere_in_HSE06": {"p": -0.001, "d": -0.005}, "isotropic_a_MHz": {"HSE06": -13.7, "DD-PBE0": -13.3, "r²SCAN": -15.6, "PBEsol": -10.0}, "axial_b_MHz": {"HSE06": -0.65, "DD-PBE0": -0.62, "r²SCAN": -0.76, "PBEsol": -0.42}, "principal_values_in_HSE06_MHz": [-15.0, -13.2, -12.9], "axis_of_b_in_HSE06": "0.74 0.56 -0.36"}], "agreement_between_methods": {"about": "Each is against HSE06. The overlap is 1 − Σ|s − s′|/Σ(|s| + |s′|) over all atoms, and is 1 where their spins are the same. The counts and the mean are over the shells above that have a principal value of 5 MHz or more in HSE06, and the mean is of the changes' sizes, in the principal value whose axis lies nearest to that of HSE06's largest. DD-PBE0 has nearly HSE06's share of exact exchange in this host, so their agreement is little test.", "DD-PBE0": {"overlap_of_the_atoms'_spins": 0.99, "shells_with_the_same_sign_of_a": "7 of 8", "same_strongest_shell": true, "mean_change_in_the_largest_principal_value_percent": 2}, "r²SCAN": {"overlap_of_the_atoms'_spins": 0.97, "shells_with_the_same_sign_of_a": "8 of 8", "same_strongest_shell": true, "mean_change_in_the_largest_principal_value_percent": 8}, "PBEsol": {"overlap_of_the_atoms'_spins": 0.93, "shells_with_the_same_sign_of_a": "8 of 8", "same_strongest_shell": true, "mean_change_in_the_largest_principal_value_percent": 11}}, "host_crystal": {"space_group": "P2_1/c", "primitive_cell_Å": ["5.1136 0.0000 -0.0068", "0.0000 5.1816 0.0000", "-0.8647 0.0000 5.2237"], "supercell_matrix": [[-1, 2, -1], [1, 2, 1], [2, -1, -1]], "nearest_image_Å": 12.4}, "run_times": ["a rough start in PBEsol or PBEsol+U, an HSE06 relaxation, and the couplings in HSE06 and then in the three other methods, in VASP (144 atoms): 5,873 s on 16 vCPUs (Intel Xeon)."]}